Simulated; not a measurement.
{"formula": "SrSnSiS4", "space_group": "P2_1/m", "property": "spin–orbit splittings at the band edges", "method": {"name": "r²SCAN with spin–orbit coupling", "program": "dft", "known_error": "In our tests on 11 semiconductors with no atom heavier than tellurium, r²SCAN's split-off energies were typically 5% under the measured ones (in Carrier and Wei, arXiv:cond-mat/0403409), while its gaps are usually too narrow, and its spin splittings have had only one test against measurement (Sakano et al., arXiv:1205.3005)."}, "notes": ["The bands, and so the gap, were made self-consistent with spin–orbit coupling, with no atom moved.", "The crystal has an inversion, which with time reversal keeps every level twofold, so no band's spins are split.", "Coordinates of k are in the reciprocal axes of the conventional cell.", "The remaining notes are on the crystal's structure and ground state.", "The gap in r²SCAN is typically 20 to 30% too narrow, by our tests."], "values": {"r²SCAN_gap_without_the_coupling_eV": 2.31, "r²SCAN_gap_with_the_coupling_eV": 2.28, "valence_top_at": "near k = (0, 0.4, 0.5)", "conduction_bottom_at": "near k = (0.08, 0, −0.04)", "valence_spin_splitting_meV": 0, "valence_spin_splitting_coefficient_α_eV_Å": 0, "conduction_spin_splitting_meV": 0, "conduction_spin_splitting_coefficient_α_eV_Å": 0}, "structure": {"cell": {"a": 6.546, "b": 6.534, "c": 8.404, "beta": 107.64}, "sites": [["Sr", "2e", 0.2242, 0.25, 0.0427], ["Sn", "2e", 0.2343, 0.25, 0.5496], ["Si", "2e", 0.7807, 0.25, 0.2152], ["S", "2e", 0.5725, 0.25, 0.3601], ["S", "2e", 0.6455, 0.25, 0.9542], ["S", "4f", -0.0033, -0.0004, 0.7177]], "relaxed_in": "r²SCAN", "starting_structure": "a calculated one from the Alexandria database"}, "ground_state": {"method": "r²SCAN", "program": "dft", "energy_above_hull_meV_per_atom": 44, "magnetic_order": "none"}, "notes_on_the_results": {"notes": ["Without the coupling, neither edge is a threefold level that lies clear of the other bands, so no split-off energy is given."]}, "run_times": {"this_property": ["r²SCAN+SOC single point with band energies (14 atoms, 30 k-points, with a search for the band edges over many further k-points): 14 s on 16 vCPUs (AMD EPYC)."]}}